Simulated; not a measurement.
{"material": "amorphous As₂₃Te₆₈S₉", "family": "selector and phase-change alloys", "design": {"base": "Te", "second": "S", "second_percent": 9, "third": "As", "third_percent": 23, "fourth": null, "fourth_percent": 0}, "nominal_atomic_percent": {"As": 23.0, "S": 9.0, "Te": 68.0}, "method": "One cell of this glass, which learned potentials quenched from the melt and DFT then relaxed. One cell's values scatter about the glass's. The melts were cooled under a load, which was chosen to bring six trial glasses near their measured densities. So fast a quench leaves more disorder than a real glass has, and the composition may really crystallise or unmix. VASP then calculated the cells in r²SCAN+rVV10 at one k-point, without spin. A cell counts as relaxed if no force is over 0.15 eV/Å. A learned potential proposes how the ions follow a strain or a field, and directions in which it slides are pinned. That can leave one cell's modulus a fifth too high. The moduli are Voigt's averages, an upper bound. Neighbours are counted within 0.4 Å of the sum of their covalent radii but not across four-membered rings, and their means are over the atoms. The mean bond length averages each kind of bond's median. The formation energy is from the elements' crystals and molecules, whose runs had their own cutoff and k-meshes, with no correction. The electrons' responses are plain r²SCAN's. The spectrum is of independent electrons on a finer mesh, with the empty bands raised by HSE06's shift. Tauc's line is fitted where α is 100,000 to 400,000 per cm. The index is at 1550 nm, from that spectrum alone. The index leaves out the defects' absorption, below the Tauc gap or under 0.25 eV in r²SCAN. A nearly gapless cell's index can be a fifth from the others'.", "check_against_measurements": {"summary": "Against measurements on chalcogenide films and glasses, this method's mean error, and its root-mean-square error in a change, were: density 3% low and 4% (32 cases, and 1 with no value); Young's modulus 14% low and 20% (32 cases); index 7% high and 11% (18 cases); dielectric constant κ 4% high and 24% (8 cases, and 2 with no value); Tauc gap 22% low and 29% (27 cases). Over amorphous materials of all sorts, they were 1% high and 2% for 50 bond lengths, and 1% high and 13% for 53 coordination numbers. Between like materials the Tauc gap did no better than predicting no change. There were too few cases to judge dielectric constant κ. No formation energy or thermal conductivity was compared.", "properties": {"density": {"bar": "met", "least_change_taken_as_resolved": "10%"}, "Young's modulus": {"bar": "missed, with an error in a change of 20%, against a bar of 13% and 44% for predicting no change", "least_change_taken_as_resolved": "22%"}, "refractive index": {"bar": "missed, with an error in a change of 11%, against a bar of 3.5% and 22% for predicting no change", "least_change_taken_as_resolved": "13%"}, "mean bond length": {"bar": "missed, with an error in a change of 2.7% among films, against a bar of 2% and 22% for predicting no change", "least_change_taken_as_resolved": "4%"}, "mean coordination number": {"bar": "missed, with an error in a change of 13% (15% among films), against a bar of 10% and 69% for predicting no change", "least_change_taken_as_resolved": "17%"}}, "failed": {"Tauc gap, between like materials": "an error in a change of 29%, against a bar of 9% and 24% for predicting no change"}}, "atoms_in_the_cell": {"As": 22, "S": 9, "Te": 66}, "density_g_per_cm3": 5.358, "youngs_modulus_gpa": 19.013, "mean_coordination": 2.392, "mean_bond_length_angstrom": 2.685, "formation_energy_ev_per_atom": 0.089, "refractive_index": 4.477, "tauc_gap_ev": 0.679, "bulk_modulus_gpa": 15.762, "shear_modulus_gpa": 7.318, "hse06_gap_between_levels_at_gamma_ev": 0.429, "failures": ["It gave no response to a field. Its gap in r²SCAN is under 0.25 eV, which is too narrow for a finite field."], "structure_from_the_learned_potential": {"cubic_cell_side_angstrom": 14.587, "positions_angstrom": {"As": [[1.787, 7.106, 3.888], [13.12, 6.422, 10.589], [4.324, 13.605, 8.951], [14.415, 6.714, 2.398], [6.003, 1.999, 10.527], [1.501, 0.694, 13.654], [5.32, 5.506, 0.092], [2.075, 8.805, 8.047], [13.698, 7.493, 6.609], [12.764, 0.401, 6.938], [5.152, 4.066, 11.635], [3.187, 7.56, 1.826], [2.043, 10.747, 13.551], [8.232, 14.404, 12.759], [7.47, 12.071, 0.202], [11.336, 6.89, 8.827], [2.677, 8.875, 10.465], [0.237, 4.011, 14.205], [5.265, 10.853, 6.958], [12.557, 1.478, 10.551], [1.307, 0.674, 1.558], [9.707, 12.807, 0.923]], "S": [[2.142, 2.899, 13.675], [0.956, 6.872, 7.894], [12.482, 5.682, 7.189], [3.446, 11.788, 7.891], [3.509, 5.375, 1.402], [12.424, 8.758, 8.017], [0.572, 12.219, 14.228], [9.713, 0.197, 14.429], [11.594, 1.626, 8.515]], "Te": [[12.461, 12.458, 9.022], [0.462, 4.066, 2.272], [0.917, 7.744, 0.225], [11.328, 6.888, 14.084], [8.249, 10.916, 4.093], [7.197, 6.123, 1.897], [9.445, 11.821, 7.186], [6.099, 3.015, 4.337], [3.298, 13.641, 4.434], [1.512, 9.63, 4.389], [6.153, 13.959, 1.442], [12.283, 11.879, 3.71], [8.488, 2.182, 11.478], [12.864, 8.481, 12.256], [11.776, 4.091, 1.737], [11.199, 9.319, 1.196], [13.309, 0.272, 1.447], [8.251, 13.749, 8.975], [5.032, 11.512, 4.342], [2.672, 2.392, 5.921], [8.702, 7.723, 6.685], [9.551, 4.223, 8.718], [10.628, 14.228, 5.568], [5.894, 14.493, 7.019], [14.214, 13.968, 10.522], [6.109, 2.713, 8.017], [10.071, 13.288, 11.24], [5.621, 7.426, 3.77], [6.374, 7.792, 11.554], [10.258, 9.313, 10.486], [10.414, 9.468, 5.198], [13.864, 9.817, 2.451], [4.525, 8.3, 7.059], [9.034, 5.368, 4.664], [10.933, 11.243, 13.7], [12.95, 2.108, 13.944], [9.628, 3.113, 6.13], [8.074, 9.707, 8.675], [11.422, 6.259, 3.525], [5.022, 8.67, 13.948], [5.816, 2.827, 0.182], [7.692, 0.069, 3.626], [4.07, 5.366, 9.634], [7.409, 9.839, 1.651], [6.124, 12.443, 10.569], [1.657, 0.599, 7.819], [7.188, 5.594, 8.408], [14.454, 3.38, 10.52], [3.208, 12.365, 11.667], [1.742, 12.704, 2.071], [13.222, 2.122, 4.93], [8.495, 9.448, 12.641], [9.841, 1.855, 2.921], [0.35, 3.88, 6.112], [3.918, 11.04, 0.803], [2.249, 6.486, 11.462], [4.632, 5.191, 5.228], [9.12, 3.623, 0.818], [4.003, 14.502, 13.237], [11.568, 4.806, 11.933], [14.442, 12.895, 5.125], [14.457, 11.34, 7.417], [2.166, 1.878, 10.212], [7.528, 5.2, 12.128], [0.379, 10.108, 10.607], [4.317, 2.15, 2.388]]}}, "structure_relaxed_by_dft": {"cubic_cell_side_angstrom": 14.752, "positions_angstrom": {"As": [[1.714, 7.276, 3.96], [13.169, 6.283, 10.684], [4.616, 13.771, 8.701], [14.603, 6.785, 2.345], [5.935, 2.186, 10.881], [1.68, 0.704, 13.869], [5.451, 5.791, 0.14], [1.931, 8.926, 8.145], [13.852, 7.546, 6.759], [12.819, 0.624, 7.167], [5.043, 4.293, 11.954], [3.24, 7.745, 2.007], [2.147, 10.987, 13.548], [8.31, 14.627, 12.917], [7.431, 12.217, 0.105], [11.464, 6.933, 8.897], [2.581, 9.057, 10.559], [0.434, 4.075, 14.427], [5.341, 10.792, 7.013], [12.833, 1.392, 10.873], [1.801, 0.591, 1.625], [9.679, 12.935, 0.871]], "S": [[2.333, 2.922, 13.954], [0.952, 6.917, 8.035], [12.572, 5.738, 7.269], [3.617, 11.812, 8.001], [3.531, 5.601, 1.329], [12.718, 8.803, 8.271], [0.696, 12.462, 14.307], [9.814, 0.198, 14.603], [11.735, 1.658, 8.93]], "Te": [[12.393, 12.605, 8.977], [0.6, 4.218, 2.348], [0.925, 8.06, 0.296], [11.017, 6.689, 13.916], [7.759, 10.886, 4.176], [7.14, 6.238, 2.21], [9.716, 11.986, 7.099], [6.171, 3.148, 4.508], [3.465, 13.493, 4.473], [1.398, 9.861, 4.303], [6.2, 14.002, 1.582], [12.151, 11.803, 3.471], [8.457, 2.28, 11.707], [12.913, 8.269, 12.465], [11.986, 4.296, 1.842], [11.347, 9.335, 0.958], [13.922, 0.775, 1.862], [8.432, 14.085, 8.815], [4.795, 11.049, 4.345], [2.666, 1.565, 6.173], [8.936, 7.894, 6.687], [9.758, 4.222, 8.718], [10.522, 0.169, 5.864], [6.271, 14.21, 6.731], [14.224, 13.869, 10.73], [6.043, 3.021, 8.403], [10.046, 13.456, 11.332], [5.43, 7.391, 4.034], [6.367, 7.942, 11.46], [10.432, 9.506, 10.548], [10.694, 9.769, 5.149], [14.025, 9.902, 2.147], [4.417, 8.336, 7.383], [9.335, 5.706, 4.688], [10.856, 11.333, 13.704], [13.395, 2.109, 14.245], [9.737, 3.123, 6.017], [8.388, 9.983, 8.676], [11.73, 6.526, 3.538], [5.449, 8.86, 13.942], [6.091, 3.051, 0.169], [8.192, 14.439, 3.42], [3.836, 5.264, 9.833], [7.426, 9.947, 1.556], [6.436, 12.88, 10.44], [1.282, 0.097, 8.204], [7.365, 5.515, 8.227], [0.041, 3.225, 10.639], [3.315, 12.658, 11.678], [1.811, 12.722, 2.032], [13.381, 2.561, 5.399], [8.618, 9.562, 12.694], [9.928, 2.007, 3.031], [0.886, 3.674, 6.4], [3.952, 11.304, 0.837], [2.168, 6.684, 11.574], [4.474, 5.071, 5.375], [9.346, 3.884, 0.94], [4.146, 14.645, 13.375], [11.568, 4.669, 11.99], [13.982, 13.229, 5.018], [14.258, 11.55, 7.181], [2.194, 1.545, 10.365], [7.459, 5.424, 12.184], [0.304, 10.189, 11.14], [4.623, 2.301, 2.374]]}}, "run_times": ["melt and quench on a learned NEP in LAMMPS, and an anneal on PET-MAD-S 1.6, 6 runs (97 to 103 atoms): 1,040 to 1,162 s each on 4 vCPUs (AMD EPYC).", "r²SCAN+rVV10 relaxation in VASP, 6 runs (97 to 103 atoms): 945 to 4,012 s each on 16 vCPUs (AMD EPYC, Intel Xeon).", "r²SCAN response to a field in VASP, with no result, 3 runs: 113 to 145 s each on 16 vCPUs (AMD EPYC, Intel Xeon).", "r²SCAN+rVV10 elastic constants in VASP, 5 runs (97 to 103 atoms): 918 to 2,038 s each on 16 vCPUs (AMD EPYC, Intel Xeon).", "HSE06 levels in VASP, 4 runs (97 to 103 atoms): 158 to 387 s each on 16 vCPUs (AMD EPYC, Intel Xeon).", "r²SCAN optical spectrum in VASP, 4 runs (97 to 103 atoms): 842 to 956 s each on 16 vCPUs (AMD EPYC, Intel Xeon).", "r²SCAN response to a field in VASP (103 atoms): 4,640 s on 16 vCPUs (AMD EPYC).", "r²SCAN+rVV10 force constants in VASP (103 atoms): 664 s on 16 vCPUs (AMD EPYC).", "r²SCAN+rVV10 elastic constants in VASP, with no result: 1,487 s on 16 vCPUs (AMD EPYC)."]}